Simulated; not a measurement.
{"formula": "Sc2RhGa", "space_group": "Fm-3m", "property": "optical response and colour of a metal", "method": {"name": "r²SCAN", "program": "dft", "known_error": "In our tests on 21 metals, its reflectance near 633 nm missed the measured one by 4 percentage points in the median, but by 19 to 28 in copper, TiN and AuAl₂, and in an earlier test by 38 in VN."}, "notes": ["The spectrum is that of independent particles, without local fields or spin–orbit coupling. The free electrons' damping isn't calculated, but taken as 0.1 eV. The transitions between bands are smeared by 0.1 eV, and their lifetimes, which would smooth peaks and dips, are left out.", "A reflectance is a flat surface's at normal incidence, and the colour is that of its mirror reflection in daylight. They and ε are means over polarisations. The film is free-standing and has that mean ε, and the sunlight is AM1.5G. The sphere is far smaller than the wavelength, and a value for a range is a mean over photon energy. The dip is the lowest clear local minimum from 390 to 750 nm, and its place is only rough.", "The lowest plasmon is taken as the first energy at which ε₁ rises through zero with an ε₂ under 2, or under 5 if that zero is sharp. The strongest peak of energy loss can lie far higher. Over 8 eV ε₁ often grazes zero, so the plasmon can be many eV wide, and another zero could have counted. Its energy hasn't been tested against measurement."], "caution": "The crystal's structure or ground state is in some doubt; see the notes after the results.", "structure": {"cell": {"a": 6.562}, "sites": [["Sc", "8c", 0.25, 0.25, 0.25], ["Rh", "4a", 0, 0, 0], ["Ga", "4b", 0.5, 0.5, 0.5]], "relaxed_in": "r²SCAN", "starting_structure": "a calculated one from the Alexandria database"}, "values": {"unscreened_plasma_energy_of_free_electrons_eV": 5.29, "lowest_plasmon_eV": 13.53, "interband_onset_eV": null, "reflectance_percent": {"450 nm": 41, "550 nm": 26, "633 nm": 34, "650 nm": 37}, "permittivity_at_633_nm": {"ε1": 0.05, "ε2": 6.2}, "dip_in_reflectance": {"wavelength_nm": 560, "reflectance_percent": 26}, "interband_ε2": {"0.5 eV": 63, "0.75 eV": 48, "1 eV": 16, "1.25 eV": 8.5, "1.5 eV": 7.2, "2 eV": 5.7, "3 eV": 13, "5 eV": 12}, "colour_CIELAB": {"L*": 60, "a*": 10, "b*": -14, "C*": 18}, "sunlight_absorbed_by_an_opaque_piece_percent": 44, "daylight_through_a_10_nm_film_percent": 54, "absorption_of_a_small_sphere_in_water_um2_per_um3": {"400 to 700 nm": 16, "700 to 1350 nm": 10}, "mean_interband_ε2_from_800_to_2500_nm": 27}, "ground_state": {"method": "r²SCAN", "program": "dft", "energy_above_hull_meV_per_atom": 61, "magnetic_order": "none"}, "notes_on_the_results": {"notes": ["The mean ε₁ first rises through zero at 1.96 eV, but with an ε₂ of 6.2 that is too damped to count as a plasmon. The lowest zero that is sharp, or has little loss, is the plasmon at 13.53 eV.", "Up to 8 eV, the mean ε₂ of the transitions between bands has local peaks of 70 at 0.6 eV and 17 at 4.1 eV. It is already over 1 at 0.3 eV, the lowest energy that is looked at, so no onset is given. A clear window, in which it stays under 1 just above the plasmon, is looked for only where the plasmon lies under 5 eV.", "Between 0.5 and 5 eV, a small sphere of it in water absorbs with its most prominent peak at 1.83 eV, where its cross-section for each volume is 28 μm² per μm³ and ε is −1.9 + 6.6i. By 5 eV that cross-section has risen further, to 42. The sphere's plasmon needs ε₁ near −3.5 and a small ε₂.", "The remaining notes are on the crystal's structure and ground state.", "Another structure of this formula, one from Alexandria in space group P4/mmm, lies 37 meV per atom below the crystal."]}, "run_times": {"this_property": ["r²SCAN single point with independent-particle optics (4 atoms, 1,024 k-points, 64 bands, k·p interpolation between the k-points): 25 s on 4 vCPUs (Intel Xeon)."]}}